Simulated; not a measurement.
{"formula": "TmMnGe", "space_group": "Pnma", "property": "orbital make-up of the electronic states", "method": {"name": "r²SCAN, with Löwdin's projections of the states", "program": "our DFT code", "known_error": "In our tests on 61 crystals, our DFT code and VASP agreed within 0.05 eV on a centre and 1 point on a share nine times in ten, but another choice of orbitals often changes a share by 10 to 60% of itself, and typically moves a centre by 0.1 eV, or by 0.3 for an early metal's d and 0.7 for a metal's p."}, "notes": ["Our DFT code projects the states on free atoms' orbitals, made orthogonal by Löwdin's method, and our own script averages over energy, so counts and shares are approximate.", "A shell's centre is the mean energy of the middle 80% of its filled states, over all its element's atoms, and its marks are the means around their 10% and 90% points. Its count includes its share of the bonds, so a formally empty shell has one too.", "Energies are from the Fermi level, and states are counted down to −12 eV, or −17 for Tm 5d, Ge 4s and Ge 4p. A shell may have gaps between its marks, so its centre is a mean and needn't be a level. Weight in a distant band can pull a mark far out, and the centre too.", "Densities of states are of both spins, and are converged to about 5%, except beside narrow peaks and in dips. Those at the Fermi level are averaged over about 0.1 eV, so beside a steep edge they take in its tail.", "The rest of the states lies in shells that aren't named, such as most elements' outer s, or in no orbital, as between the atoms. Most metals' empty p shells aren't projected on, so their neighbours' counts and shares take in part of that weight.", "The d shell of Tm is wide enough to take in part of the neighbours' states, so its weight in the filled states and at the Fermi level can be too high.", "The remaining notes are on the crystal's structure and ground state.", "Tm is calculated as trivalent, with its 4f electrons held in the core, so their moment and levels are left out. Its PAW file is pslibrary's, regenerated with an added f projector that was set by agreement with VASP.", "r²SCAN can give a metal moments that are too large, or that the real one lacks, and can choose the wrong order.", "r²SCAN's large moments on Mn made several metals' volumes over 5% too large in our tests."], "caution": "The crystal's structure or ground state is in some doubt; see the notes after the results.", "structure": {"cell": {"a": 6.948, "b": 4.082, "c": 8.1}, "sites": [["Tm", "4c", 0.0306, 0.25, 0.1799], ["Mn", "4c", 0.1371, 0.25, 0.5592], ["Ge", "4c", 0.265, 0.25, 0.8763]], "relaxed_in": "r²SCAN", "starting_structure": "a measured one from the Crystallography Open Database"}, "values": {"filled_shells": {"Tm 5d": {"electrons_per_atom": 2.2, "centre_eV": -2.5, "lower_mark_eV": -7.4, "upper_mark_eV": -0.4}, "Mn 3d": {"electrons_per_atom": 5.5, "centre_eV": -3.17, "lower_mark_eV": -4.3, "upper_mark_eV": -1.2}, "Ge 4s": {"electrons_per_atom": 1.4, "centre_eV": -9.15, "lower_mark_eV": -9.9, "upper_mark_eV": -6.2}, "Ge 4p": {"electrons_per_atom": 3.4, "centre_eV": -2.9, "lower_mark_eV": -4.9, "upper_mark_eV": -1.2}}, "states_at_the_fermi_level_per_eV_per_atom": 0.56, "mean_states_per_eV_per_atom_in_ranges_from_the_fermi_level": {"−1.5 to 0 eV": 0.49, "−0.3 to 0 eV": 0.5, "0 to 0.3 eV": 0.63, "0 to 1.5 eV": 0.69}, "shares_at_the_fermi_level_percent": {"Tm 5d": 42, "Mn 3d": 39, "Ge 4p": 8, "Ge 4s": 1, "the rest": 11}, "states_at_the_fermi_level_per_eV_per_atom_of_its_element": {"Tm 5d": 0.71, "Mn 3d": 0.66, "Ge 4s": 0.01, "Ge 4p": 0.13}}, "ground_state": {"method": "r²SCAN", "program": "our DFT code", "energy_above_hull_meV_per_atom": 0, "magnetic_order_without_4f_moments": "antiferromagnetic"}, "notes_on_the_results": {"notes": ["Within 1.5 eV of the Fermi level the density of states, per eV and atom and averaged over about 0.1 eV, is highest (0.87) at the upper end of that range. Within 1.5 eV of the Fermi level it is lowest (0.38) at −0.50 eV.", "The remaining notes are on the crystal's structure and ground state.", "In its magnetic order, a distortion strains the crystal by up to 1.1% and shifts atoms by up to 0.03 Å, which is averaged out in the structure that is given."]}, "run_times": {"this_property": ["Our DFT code, r²SCAN single point with density of states (24 atoms, 135 k-points, 640-point k-mesh for the density of states, spin-polarised): 7.4 min on 16 vCPUs (AMD EPYC)."]}}